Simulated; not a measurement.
{"material": "TiCo₂Ga on β-Ga₂O₃(001)", "family": "contacts to zinc oxide and gallium oxide", "design": {"semiconductor": "beta-Ga2O3", "face": "(001)", "contact": "TiCo2Ga"}, "name": "TiCo₂Ga on β-Ga₂O₃(001)", "semiconductor": "beta-Ga2O3", "semiconductor_face": "(001)", "contact": "TiCo2Ga", "contact_structure": "relaxed from COD 1525031", "contact_space_group": "Fm-3m", "spin": "parallel moments", "terminating_element": null, "segregated_element": null, "method": "Periodic cells of alternating semiconductor and contact, each with two interfaces and its own orientation of the contact, which takes the strain. The learned potential PET-MAD chose each cell's endings and arrangement. The DFT code then relaxed all but the semiconductor's middle in r²SCAN (PAW, 480 eV). A barrier joins r²SCAN's Fermi level to the bulk's HSE06 band edges through the electrostatic potential in that middle. It and the interface energy are means of the cell's two interfaces. The interface energy is against the bulk semiconductor and the strained contact, whose strain energy is the learned potential's, at the chemical potentials given, which are in the middle of any range that is left free, and against the pure element for any added atoms. That with no reservoir has each cell at the potentials that favour it least, of those that the two crystals allow. A relaxation has settled once its forces are under 0.12 eV/Å and the next step promises under 0.03 eV, or once they are under 0.35 eV/Å and two steps have gained under 0.03 eV.", "check_against_measurements": {"summary": "This method failed its comparison with measurements on such contacts. Against published electron barriers of 28 contacts on ZnO and β-Ga₂O₃, it was 0.57 eV off (root mean square), and 0.28 eV too low on average. The difference between two contacts was 0.75 eV off, which is worse than the 0.25 eV of predicting none, as it makes barriers vary with the metal far more than measured ones do. Compounds and interface energies are unchecked. That comparison came before the search was made to favour stoichiometric faces, and a rerun of most of its cases was still worse than predicting none. The calculated gaps of ZnO and β-Ga₂O₃ are only 2.50 and 4.19 eV, against a measured 3.35 (as quoted in Allen's thesis, University of Canterbury, 2008) and 4.88 (as quoted by Mock et al., Physical Review B 96, 245205, 2017), so hole barriers are probably too low. So these values are this method's, and aren't known to be a real contact's.", "properties": {}}, "notes": ["with one cell, the barrier is that of the arrangement found, and another search could give a different one", "every interface is clean and at 0 K; the search lets the outer 3 to 4 Å of each crystal mix, which for a reactive metal can take up most or all of the contact, as that may be only 11 Å thick", "the search is short and can miss the lowest arrangement, and the barriers have no image lowering or band bending", "the k-mesh is shifted to leave out the zone's centre, so states at a band's very edge aren't sampled; a negative barrier means that the Fermi level lies in the band, and its size is rough", "in choosing the cells, any more or less O than a stoichiometric face has was priced at whichever end of the semiconductor's range of chemical potentials favours it least", "the learned potential has no spin; in r²SCAN the moments were set parallel and no other order was tried, though the real crystal may be antiferromagnetic or nonmagnetic"], "caution": "Some of these results are doubtful; see the notes after them.", "electron_barrier_eV": 0.77, "hole_barrier_eV": 3.42, "hse06_band_gap_eV": 4.19, "interface_energy_J_per_m2": 0.63, "interface_energy_with_no_reservoir_J_per_m2": 1.62, "values_are": "means over the cells", "cells_without_a_result": 1, "barrier_standard_error_eV": 0.27, "barrier_standard_error_is": "from the 0.27 eV by which such a contact's cells usually scatter", "chemical_potentials_against_the_elements_eV": {"Ga": -0.68, "O": -3.03, "Ti": -0.68, "Co": -0.34}, "cells": [{"contact_face": "(100)", "contact_strains_percent": [5.8, 4.9], "area_angstrom2": 74.5, "formula": "Co40Ga87O106Ti25", "electron_barrier_eV": 0.77, "hole_barrier_eV": 3.42, "interface_energy_J_per_m2": 0.63, "rough_electron_barriers_at_the_semiconductors_upper_and_lower_faces_from_the_field_in_its_middle_eV": [0.9, 0.63], "k_mesh": [4, 2, 1], "largest_force_eV_per_angstrom": 0.508, "relaxation_settled": false, "thickest_mixed_layer_angstrom": 0.0, "contact_atoms": 88, "contact_atoms_over_3.6_angstrom_from_the_semiconductors": 54, "structure_from_the_learned_potential": {"lattice_angstrom": [[-6.077, 0.0, 0.0], [0.0, -12.256, 0.0], [-1.308, -3.621, 39.587]], "species": ["Ga", "Ga", "Ti", "Ti", "Ti", "Ga", "Ti", "Ga", "Co", "Co", "Co", "Co", "Co", "Co", "Co", "Co", "Ti", "Ti", "Ga", "Ga", "Ga", "Ti", "Ti", "Ti", "O", "O", "O", "O", "O", "O", "O", "O", "Ga", "Ga", "Ga", "Ga", "O", "O", "O", "O", "Ga", "Ga", "Ga", "Ga", "O", "O", "O", "O", "O", "O", "O", "O", "Ga", "Ga", "Ga", "Ga", "O", "O", "O", "O", "Ga", "Ga", "Ga", "Ga", "O", "O", "O", "O", "O", "O", "O", "O", "Ga", "Ga", "Ga", "Ga", "O", "O", "O", "O", "Ga", "Ga", "Ga", "Ga", "O", "O", "O", "O", "O", "O", "O", "O", "Ga", "Ga", "Ga", "Ga", "O", "O", "O", "O", "Ga", "Ga", "Ga", "Ga", "O", "O", "O", "O", "O", "O", "O", "O", "Ga", "Ga", "Ga", "Ga", "O", "O", "O", "O", "Ga", "Ga", "Ga", "Ga", "O", "O", "O", "O", "O", "O", "O", "O", "Ga", "Ga", "Ga", "Ga", "O", "O", "O", "O", "Ga", "Ga", "Ga", "Ga", "O", "O", "O", "O", "O", "O", "O", "O", "Ga", "Ga", "Ga", "Ga", "O", "O", "O", "O", "Ga", "Ga", "Ga", "Ga", "O", "O", "O", "O", "O", "O", "O", "O", "Ga", "Ga", "Ga", "Ga", "O", "O", "O", "O", "Ga", "Ga", "Ga", "Ga", "O", "O", "O", "O", "O", "O", "O", "O", "Ga", "O", "Ti", "O", "Ti", "Ga", "Ti", "Ga", "Ga", "Ti", "Co", "Co", "Co", "Co", "Co", "Co", "Co", "Co", "Ga", "Ti", "Ga", "Ti", "Ga", "Ga", "Ti", "Ti", "Co", "Co", "Co", "Co", "Co", "Co", "Co", "Co", "Ti", "Ti", "Ti", "Ti", "Ga", "Ga", "Ga", "Ga", "Co", "Co", "Co", "Co", "Co", "Co", "Co", "Co", "Ti", "Ti", "Ti", "Ti", "Ga", "Ga", "Ga", "Ga", "Co", "Co", "Co", "Co", "Co", "Co", "Co", "Co"], "cartesian_positions_angstrom": [[-4.027, -5.684, -15.663], [-4.078, -12.019, -15.652], [-1.025, -5.734, -15.635], [-1.008, -11.928, -15.609], [-4.049, -2.714, -15.622], [-1.014, -2.774, -15.585], [-4.101, -8.881, -15.5], [-1.062, -8.879, -15.402], [-2.415, -1.15, -14.358], [-5.507, -7.051, -14.34], [-5.564, -4.318, -14.339], [-5.589, -1.187, -14.318], [-2.611, -7.041, -14.231], [-2.702, -10.68, -14.187], [-5.466, -10.685, -14.14], [-2.542, -4.288, -14.152], [-5.791, -8.747, -12.936], [-2.768, -8.832, -12.896], [-4.495, -2.864, -12.912], [-0.812, -5.723, -12.805], [-1.08, -11.859, -12.772], [-1.569, -2.55, -12.722], [-4.084, -12.231, -12.689], [-3.906, -5.887, -12.644], [-1.255, -8.631, -11.788], [-4.3, -8.407, -11.772], [0.002, -2.386, -11.681], [-3.158, -2.159, -11.664], [-0.207, -5.951, -10.892], [-3.239, -5.968, -10.843], [-1.359, -12.106, -10.828], [-4.408, -12.064, -10.823], [-4.407, -8.972, -9.993], [-1.36, -9.003, -9.976], [-3.152, -2.833, -9.938], [-0.09, -2.876, -9.929], [-1.639, -3.836, -9.901], [-2.899, -9.961, -9.883], [-5.914, -9.967, -9.853], [-4.64, -3.854, -9.826], [-1.659, -5.742, -9.632], [-5.959, -11.872, -9.604], [-2.892, -11.861, -9.601], [-4.721, -5.74, -9.586], [-1.551, -7.561, -8.876], [-4.596, -7.555, -8.86], [-6.044, -1.433, -8.82], [-3.007, -1.414, -8.815], [-3.06, -5.532, -8.162], [-0.037, -5.524, -8.162], [-4.527, -11.649, -8.157], [-1.48, -11.642, -8.157], [-3.062, -7.372, -7.393], [-0.027, -7.376, -7.388], [-4.532, -1.234, -7.376], [-1.492, -1.24, -7.379], [-1.494, -3.183, -7.183], [-3.067, -9.302, -7.184], [-4.53, -3.178, -7.161], [-0.03, -9.302, -7.172], [-3.013, -4.194, -6.822], [-4.585, -10.313, -6.825], [-6.051, -4.186, -6.816], [-1.548, -10.309, -6.818], [-4.578, -7.03, -6.272], [-3.014, -0.894, -6.259], [-1.54, -7.033, -6.272], [0.02, -0.894, -6.259], [-4.562, -10.759, -5.06], [-3.033, -4.641, -5.058], [-1.525, -10.761, -5.057], [0.003, -4.642, -5.057], [-4.557, -7.505, -4.484], [-3.038, -1.377, -4.484], [-1.519, -7.505, -4.484], [0.0, -1.377, -4.484], [-4.557, -2.371, -4.196], [-3.038, -8.498, -4.196], [-1.519, -2.371, -4.196], [0.0, -8.498, -4.196], [-4.557, -4.28, -3.866], [-3.038, -10.408, -3.866], [-1.519, -4.28, -3.866], [0.0, -10.408, -3.866], [-4.557, -6.171, -3.178], [-3.038, -0.043, -3.178], [-1.519, -6.171, -3.178], [0.0, -0.043, -3.178], [-4.557, -10.242, -2.462], [-3.038, -4.115, -2.462], [-1.519, -10.242, -2.462], [0.0, -4.115, -2.462], [-4.557, -12.133, -1.775], [-3.038, -6.005, -1.775], [-1.519, -12.133, -1.775], [0.0, -6.005, -1.775], [-4.557, -1.787, -1.445], [-3.038, -7.915, -1.445], [-1.519, -1.787, -1.445], [0.0, -7.915, -1.445], [-4.557, -8.908, -1.156], [-3.038, -2.78, -1.156], [-1.519, -8.908, -1.156], [0.0, -2.78, -1.156], [-4.557, -5.652, -0.616], [-3.038, -11.78, -0.616], [-1.519, -5.652, -0.616], [0.0, -11.78, -0.616], [-4.557, -9.376, 0.616], [-3.038, -3.248, 0.616], [-1.519, -9.376, 0.616], [0.0, -3.248, 0.616], [-4.557, -6.119, 1.156], [-3.038, -12.247, 1.156], [-1.519, -6.119, 1.156], [0.0, -12.247, 1.156], [-4.557, -0.985, 1.445], [-3.038, -7.113, 1.445], [-1.519, -0.985, 1.445], [0.0, -7.113, 1.445], [-4.557, -2.894, 1.775], [-3.038, -9.022, 1.775], [-1.519, -2.894, 1.775], [0.0, -9.022, 1.775], [-4.557, -4.785, 2.462], [-3.038, -10.913, 2.462], [-1.519, -4.785, 2.462], [0.0, -10.913, 2.462], [-4.557, -8.857, 3.178], [-3.038, -2.729, 3.178], [-1.519, -8.857, 3.178], [0.0, -2.729, 3.178], [-4.557, -10.747, 3.866], [-3.038, -4.619, 3.866], [-1.519, -10.747, 3.866], [0.0, -4.619, 3.866], [-4.557, -0.401, 4.196], [-3.038, -6.529, 4.196], [-1.519, -0.401, 4.196], [0.0, -6.529, 4.196], [-4.557, -7.522, 4.484], [-3.038, -1.394, 4.484], [-1.519, -7.522, 4.484], [0.0, -1.394, 4.484], [-4.554, -4.265, 5.05], [-3.041, -10.378, 5.055], [-1.515, -4.265, 5.056], [-0.003, -10.381, 5.055], [-4.539, -8.002, 6.271], [-3.052, -1.875, 6.257], [-1.504, -8.001, 6.274], [-0.02, -1.875, 6.257], [-4.534, -4.732, 6.805], [-1.497, -4.725, 6.815], [-0.017, -10.829, 6.822], [-3.056, -10.818, 6.824], [-4.573, -11.842, 7.138], [-1.54, -11.836, 7.153], [-3.014, -5.737, 7.165], [-6.054, -5.737, 7.167], [-4.578, -1.512, 7.364], [-1.538, -1.507, 7.372], [-6.055, -7.673, 7.397], [-3.018, -7.674, 7.405], [-4.582, -3.375, 8.114], [-1.544, -3.373, 8.142], [-6.046, -9.504, 8.173], [-3.009, -9.506, 8.191], [-0.023, -1.326, 8.812], [-3.05, -1.34, 8.811], [-4.515, -7.483, 8.869], [-1.484, -7.498, 8.878], [-0.085, -3.152, 9.535], [-3.144, -3.158, 9.544], [-1.366, -9.31, 9.653], [-4.441, -9.302, 9.652], [-4.454, -11.205, 9.812], [-3.112, -5.052, 9.822], [-0.092, -5.046, 9.827], [-1.414, -11.209, 9.85], [-2.936, -12.173, 9.946], [-4.643, -6.016, 9.952], [-1.602, -6.036, 9.958], [-5.968, -12.185, 9.987], [-4.685, -2.896, 10.73], [-1.637, -2.865, 10.809], [-5.906, -9.151, 10.906], [-2.874, -9.161, 10.94], [-4.713, -6.622, 11.686], [-1.636, -6.632, 11.712], [-2.936, -0.408, 11.72], [-5.929, -0.409, 11.754], [-4.846, -3.15, 12.597], [-3.331, -4.502, 12.632], [-1.877, -3.264, 12.63], [-0.315, -4.426, 12.677], [-2.488, -9.359, 12.804], [-3.166, -6.496, 12.826], [-0.122, -6.442, 12.842], [-5.57, -9.447, 12.85], [-1.429, -0.22, 12.882], [-4.405, -0.251, 12.91], [-3.923, -10.676, 14.27], [-3.869, -1.95, 14.382], [-0.828, -8.07, 14.379], [-3.825, -7.99, 14.421], [-0.899, -10.828, 14.407], [-0.896, -1.818, 14.48], [-3.732, -4.815, 14.548], [-0.681, -4.628, 14.556], [-5.347, -0.204, 15.616], [-2.403, -0.208, 15.615], [-5.378, -6.375, 15.643], [-2.276, -6.347, 15.665], [-2.307, -3.282, 15.767], [-2.366, -9.427, 15.754], [-5.405, -9.41, 15.745], [-5.324, -3.282, 15.773], [-3.832, -4.845, 17.132], [-0.809, -1.711, 17.142], [-3.873, -10.961, 17.101], [-0.825, -7.896, 17.125], [-3.834, -1.713, 17.118], [-0.833, -10.975, 17.105], [-3.862, -7.887, 17.125], [-0.797, -4.815, 17.135], [-5.368, -6.349, 18.457], [-2.329, -3.273, 18.492], [-5.382, -0.223, 18.468], [-2.339, -9.427, 18.486], [-5.362, -3.271, 18.49], [-2.334, -0.218, 18.473], [-5.38, -9.434, 18.481], [-2.328, -6.353, 18.458], [-0.811, -4.807, 19.842], [-3.852, -1.728, 19.874], [-0.823, -10.972, 19.862], [-3.853, -7.899, 19.85], [-0.816, -1.73, 19.886], [-3.856, -10.967, 19.862], [-0.814, -7.896, 19.842], [-3.844, -4.811, 19.843], [-2.33, -6.348, 21.202], [-5.372, -3.281, 21.22], [-2.34, -0.22, 21.296], [-5.378, -9.432, 21.211], [-2.333, -3.271, 21.23], [-5.371, -0.219, 21.269], [-2.331, -9.433, 21.223], [-5.369, -6.346, 21.202], [-3.833, -4.837, 22.548], [-0.812, -1.739, 22.64], [-3.855, -10.958, 22.627], [-0.812, -7.862, 22.554], [-3.867, -1.748, 22.642], [-0.812, -10.951, 22.61], [-3.847, -7.859, 22.562], [-0.831, -4.848, 22.548]]}, "structure_relaxed_in_r2scan": {"lattice_angstrom": [[-6.077, 0.0, 0.0], [0.0, -12.256, 0.0], [-1.333, -3.643, 39.638]], "species": ["Ga", "Ga", "Ti", "Ti", "Ti", "Ga", "Ti", "Ga", "Co", "Co", "Co", "Co", "Co", "Co", "Co", "Co", "Ti", "Ti", "Ga", "Ga", "Ga", "Ti", "Ti", "Ti", "O", "O", "O", "O", "O", "O", "O", "O", "Ga", "Ga", "Ga", "Ga", "O", "O", "O", "O", "Ga", "Ga", "Ga", "Ga", "O", "O", "O", "O", "O", "O", "O", "O", "Ga", "Ga", "Ga", "Ga", "O", "O", "O", "O", "Ga", "Ga", "Ga", "Ga", "O", "O", "O", "O", "O", "O", "O", "O", "Ga", "Ga", "Ga", "Ga", "O", "O", "O", "O", "Ga", "Ga", "Ga", "Ga", "O", "O", "O", "O", "O", "O", "O", "O", "Ga", "Ga", "Ga", "Ga", "O", "O", "O", "O", "Ga", "Ga", "Ga", "Ga", "O", "O", "O", "O", "O", "O", "O", "O", "Ga", "Ga", "Ga", "Ga", "O", "O", "O", "O", "Ga", "Ga", "Ga", "Ga", "O", "O", "O", "O", "O", "O", "O", "O", "Ga", "Ga", "Ga", "Ga", "O", "O", "O", "O", "Ga", "Ga", "Ga", "Ga", "O", "O", "O", "O", "O", "O", "O", "O", "Ga", "Ga", "Ga", "Ga", "O", "O", "O", "O", "Ga", "Ga", "Ga", "Ga", "O", "O", "O", "O", "O", "O", "O", "O", "Ga", "Ga", "Ga", "Ga", "O", "O", "O", "O", "Ga", "Ga", "Ga", "Ga", "O", "O", "O", "O", "O", "O", "O", "O", "Ga", "O", "Ti", "O", "Ti", "Ga", "Ti", "Ga", "Ga", "Ti", "Co", "Co", "Co", "Co", "Co", "Co", "Co", "Co", "Ga", "Ti", "Ga", "Ti", "Ga", "Ga", "Ti", "Ti", "Co", "Co", "Co", "Co", "Co", "Co", "Co", "Co", "Ti", "Ti", "Ti", "Ti", "Ga", "Ga", "Ga", "Ga", "Co", "Co", "Co", "Co", "Co", "Co", "Co", "Co", "Ti", "Ti", "Ti", "Ti", "Ga", "Ga", "Ga", "Ga", "Co", "Co", "Co", "Co", "Co", "Co", "Co", "Co"], "cartesian_positions_angstrom": [[-4.008, -5.674, -15.709], [-4.076, -12.014, -15.685], [-0.98, -5.716, -15.68], [-0.987, -11.906, -15.65], [-4.027, -2.7, -15.63], [-0.994, -2.75, -15.633], [-4.078, -8.852, -15.538], [-1.041, -8.85, -15.485], [-2.424, -1.122, -14.334], [-5.448, -7.043, -14.313], [-5.524, -4.294, -14.323], [-5.629, -1.159, -14.289], [-2.557, -7.034, -14.26], [-2.691, -10.653, -14.206], [-5.445, -10.655, -14.131], [-2.51, -4.297, -14.173], [-5.815, -8.74, -12.902], [-2.828, -8.829, -12.876], [-4.47, -2.809, -12.93], [-0.773, -5.716, -12.84], [-1.082, -11.866, -12.813], [-1.559, -2.571, -12.779], [-4.097, -12.146, -12.755], [-3.814, -5.804, -12.742], [-1.298, -8.649, -11.77], [-4.339, -8.508, -11.723], [-0.007, -2.393, -11.687], [-3.13, -2.202, -11.66], [-0.256, -5.956, -10.842], [-3.293, -5.941, -10.834], [-1.338, -12.087, -10.814], [-4.38, -12.055, -10.798], [-4.425, -9.008, -9.955], [-1.381, -9.008, -9.977], [-3.161, -2.85, -9.954], [-0.104, -2.875, -9.955], [-1.644, -3.834, -9.792], [-2.906, -9.965, -9.783], [-5.942, -9.966, -9.763], [-4.659, -3.848, -9.752], [-1.737, -5.746, -9.665], [-5.918, -11.886, -9.649], [-2.861, -11.88, -9.643], [-4.795, -5.75, -9.648], [-1.564, -7.567, -8.85], [-4.603, -7.56, -8.838], [-6.047, -1.439, -8.804], [-3.013, -1.426, -8.799], [-3.041, -5.539, -8.119], [-0.013, -5.536, -8.115], [-4.551, -11.658, -8.114], [-1.509, -11.659, -8.118], [-3.069, -7.362, -7.402], [-0.034, -7.365, -7.398], [-4.531, -1.23, -7.392], [-1.491, -1.235, -7.393], [-1.483, -3.17, -7.094], [-3.08, -9.292, -7.102], [-4.52, -3.167, -7.084], [-0.04, -9.29, -7.093], [-3.002, -4.194, -6.827], [-4.599, -10.317, -6.825], [-6.038, -4.189, -6.823], [-1.56, -10.315, -6.827], [-4.582, -7.032, -6.249], [-3.015, -0.893, -6.24], [-1.544, -7.035, -6.25], [0.02, -0.896, -6.24], [-4.564, -10.75, -5.03], [-3.032, -4.629, -5.03], [-1.526, -10.749, -5.032], [0.005, -4.63, -5.029], [-4.557, -7.505, -4.484], [-3.038, -1.377, -4.484], [-1.519, -7.505, -4.484], [0.0, -1.377, -4.484], [-4.557, -2.371, -4.196], [-3.038, -8.498, -4.196], [-1.519, -2.371, -4.196], [0.0, -8.498, -4.196], [-4.557, -4.28, -3.866], [-3.038, -10.408, -3.866], [-1.519, -4.28, -3.866], [0.0, -10.408, -3.866], [-4.557, -6.171, -3.178], [-3.038, -0.043, -3.178], [-1.519, -6.171, -3.178], [0.0, -0.043, -3.178], [-4.557, -10.242, -2.462], [-3.038, -4.115, -2.462], [-1.519, -10.242, -2.462], [0.0, -4.115, -2.462], [-4.557, -12.133, -1.775], [-3.038, -6.005, -1.775], [-1.519, -12.133, -1.775], [0.0, -6.005, -1.775], [-4.557, -1.787, -1.445], [-3.038, -7.915, -1.445], [-1.519, -1.787, -1.445], [0.0, -7.915, -1.445], [-4.557, -8.908, -1.156], [-3.038, -2.78, -1.156], [-1.519, -8.908, -1.156], [0.0, -2.78, -1.156], [-4.557, -5.652, -0.616], [-3.038, -11.78, -0.616], [-1.519, -5.652, -0.616], [0.0, -11.78, -0.616], [-4.557, -9.376, 0.616], [-3.038, -3.248, 0.616], [-1.519, -9.376, 0.616], [0.0, -3.248, 0.616], [-4.557, -6.119, 1.156], [-3.038, -12.247, 1.156], [-1.519, -6.119, 1.156], [0.0, -12.247, 1.156], [-4.557, -0.985, 1.445], [-3.038, -7.113, 1.445], [-1.519, -0.985, 1.445], [0.0, -7.113, 1.445], [-4.557, -2.894, 1.775], [-3.038, -9.022, 1.775], [-1.519, -2.894, 1.775], [0.0, -9.022, 1.775], [-4.557, -4.785, 2.462], [-3.038, -10.913, 2.462], [-1.519, -4.785, 2.462], [0.0, -10.913, 2.462], [-4.557, -8.857, 3.178], [-3.038, -2.729, 3.178], [-1.519, -8.857, 3.178], [0.0, -2.729, 3.178], [-4.557, -10.747, 3.866], [-3.038, -4.619, 3.866], [-1.519, -10.747, 3.866], [0.0, -4.619, 3.866], [-4.557, -0.401, 4.196], [-3.038, -6.529, 4.196], [-1.519, -0.401, 4.196], [0.0, -6.529, 4.196], [-4.557, -7.522, 4.484], [-3.038, -1.394, 4.484], [-1.519, -7.522, 4.484], [0.0, -1.394, 4.484], [-4.553, -4.275, 5.025], [-3.043, -10.396, 5.028], [-1.514, -4.276, 5.028], [-0.005, -10.398, 5.028], [-4.539, -8.006, 6.246], [-3.053, -1.876, 6.239], [-1.501, -8.002, 6.247], [-0.017, -1.876, 6.238], [-4.527, -4.724, 6.814], [-1.49, -4.723, 6.818], [-0.029, -10.832, 6.83], [-3.068, -10.826, 6.831], [-4.585, -11.857, 7.066], [-1.549, -11.854, 7.071], [-3.008, -5.746, 7.084], [-6.046, -5.746, 7.09], [-4.578, -1.52, 7.383], [-1.538, -1.518, 7.387], [-6.05, -7.684, 7.408], [-3.014, -7.685, 7.411], [-4.566, -3.366, 8.092], [-1.524, -3.367, 8.101], [-6.07, -9.501, 8.131], [-3.026, -9.502, 8.141], [-0.018, -1.32, 8.795], [-3.048, -1.331, 8.801], [-4.51, -7.483, 8.83], [-1.481, -7.489, 8.839], [-0.113, -3.147, 9.57], [-3.16, -3.138, 9.592], [-1.322, -9.304, 9.686], [-4.376, -9.294, 9.706], [-4.446, -11.212, 9.745], [-3.098, -5.044, 9.73], [-0.072, -5.058, 9.75], [-1.402, -11.217, 9.762], [-2.925, -12.164, 9.975], [-4.616, -6.009, 9.936], [-1.593, -6.025, 9.946], [-5.96, -12.176, 10.002], [-4.705, -2.901, 10.729], [-1.64, -2.904, 10.771], [-5.875, -9.139, 10.876], [-2.83, -9.181, 10.888], [-4.609, -6.657, 11.629], [-1.612, -6.642, 11.661], [-2.93, -0.425, 11.719], [-5.943, -0.39, 11.752], [-4.899, -3.111, 12.654], [-3.383, -4.495, 12.618], [-1.872, -3.342, 12.664], [-0.328, -4.492, 12.647], [-2.491, -9.353, 12.855], [-3.088, -6.509, 12.869], [-0.039, -6.48, 12.741], [-5.551, -9.418, 12.91], [-1.432, -0.231, 12.941], [-4.409, -0.266, 12.906], [-3.878, -10.723, 14.298], [-3.883, -1.94, 14.427], [-0.853, -7.9, 14.39], [-3.902, -8.003, 14.387], [-0.965, -10.694, 14.33], [-0.831, -1.994, 14.377], [-3.778, -4.769, 14.504], [-0.71, -4.787, 14.522], [-5.388, -0.212, 15.642], [-2.362, -0.224, 15.619], [-5.34, -6.383, 15.714], [-2.357, -6.358, 15.735], [-2.301, -3.305, 15.78], [-2.372, -9.374, 15.784], [-5.427, -9.407, 15.749], [-5.343, -3.306, 15.795], [-3.84, -4.831, 17.14], [-0.815, -1.726, 17.111], [-3.865, -10.97, 17.081], [-0.832, -7.854, 17.13], [-3.836, -1.744, 17.103], [-0.851, -10.982, 17.093], [-3.879, -7.87, 17.133], [-0.817, -4.854, 17.128], [-5.373, -6.346, 18.497], [-2.332, -3.273, 18.509], [-5.38, -0.221, 18.477], [-2.34, -9.43, 18.497], [-5.376, -3.268, 18.504], [-2.346, -0.223, 18.477], [-5.388, -9.44, 18.484], [-2.34, -6.357, 18.498], [-0.817, -4.8, 19.861], [-3.852, -1.744, 19.878], [-0.827, -10.97, 19.872], [-3.866, -7.901, 19.862], [-0.826, -1.743, 19.888], [-3.857, -10.961, 19.867], [-0.81, -7.893, 19.859], [-3.851, -4.804, 19.865], [-2.336, -6.354, 21.224], [-5.374, -3.276, 21.245], [-2.346, -0.225, 21.287], [-5.38, -9.435, 21.222], [-2.342, -3.273, 21.254], [-5.37, -0.218, 21.272], [-2.334, -9.424, 21.233], [-5.371, -6.349, 21.228], [-3.845, -4.85, 22.602], [-0.807, -1.732, 22.674], [-3.845, -10.943, 22.654], [-0.807, -7.856, 22.588], [-3.88, -1.75, 22.671], [-0.817, -10.949, 22.654], [-3.848, -7.866, 22.603], [-0.834, -4.856, 22.59]]}}], "notes_on_the_results": {"notes": ["the relaxation of cell 1 stopped before it had settled, so those values aren't a fully relaxed interface's", "the search could add or remove atoms at the chemical potentials given, as if from a reservoir, and the interface energy includes what that gained; had the two crystals been their only source, with pure elements left over, the same cells would give 1.62 J/m², or less if those elements reacted in turn", "the valence edge is the highest level on the k-mesh, without spin–orbit coupling, so the gap and the hole barrier may be a little over this method's converged values"]}, "run_times": ["structure search with the learned potential PET-MAD, 2 runs (241 to 258 atoms): 1,005 to 1,421 s each on 16 vCPUs (AMD EPYC).", "a step, with no result: 16,753 s on 16 vCPUs (Intel Xeon).", "r²SCAN relaxation (258 atoms): 6,776 s on 60 vCPUs (Intel Xeon).", "r²SCAN single point (258 atoms): 3,912 s on 60 vCPUs (Intel Xeon)."]}